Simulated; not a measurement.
{"molecule": "YOF", "what": "The cross section and rate for the ionisation of fluorooxoyttrium by electrons, with its polarisability, in the gas", "formula": "FOY", "about": "Each species is calculated as one molecule in vacuum, in its lowest form found. Molecules are chosen to fill series, and some have never been made.", "series": ["The ions of MOF, in the gas", "The ions of Y(O)X, in the gas"], "method": {"structure": "The lowest form found of the neutral, a singlet, from starts that the learned potential OrbMol-v2 proposed. It was relaxed in ωB97X-D3(BJ), in PySCF.", "cross_section": "The binary-encounter-Bethe (BEB) model of Kim and Rudd (Phys. Rev. A 50, 3954), a formula with no fitted constant, on the binding and kinetic energies of Hartree–Fock orbitals from PySCF 2.15.1. Those are in def2-TZVP. The level with the largest share (100%) of the orbital that ωB97X-D3(BJ)'s ion lacks is moved to ωB97M-V's vertical ionisation energy, as is any that lies above that, and the others keep Hartree–Fock's energies, which are often too deep. The rates depend strongly on those levels, so they're rougher than the peak. It's the total over all the ions that a collision gives, but leaves out excitation followed by autoionisation. Orbitals of like energies are listed together. Atoms beyond Ne have that basis uncontracted, and SBKJC core potentials, after Huo and Kim (Chem. Phys. Lett. 319, 576). Ionisation from those cores is left out.", "on_G₀W₀'s_levels": "The same sum, on ωB97X-D3(BJ)'s orbitals in that basis, with their binding energies from PySCF's G₀W₀ (density-fitted, by analytic continuation), and with no level moved. Each estimates a band of the photoelectron spectrum, without spin–orbit coupling, though beyond about 20 eV a real band often breaks up into satellites. Levels that DFT puts deeper than 40 eV only keep DFT's energies, and are marked so. A level's make-up is Löwdin's, in the free atoms' orbitals.", "dipole_and_polarisability": "ωB97M-V without its VV10 term, in PySCF, with all electrons in x2c-TZVPPall and diffuse functions. The polarisability is the electronic part alone, from the dipole in small static fields."}, "checks_against_measurements": ["On 1 measured peak cross section of a transition metal's compound, BEB on Hartree–Fock's levels is off by 0.30 Å² (2.0%), but that is too few to judge. BEB on G₀W₀'s levels is off by 9.7%.", "The rates, and the cross sections away from the peak, aren't checked.", "On 23 measured first photoelectron bands of transition metals' compounds (mostly closed shells), G₀W₀ is off by a mean of 0.25 eV (2.6%) and at most 0.7 eV, which passes the limit of 5% that was set beforehand. Their deeper levels aren't checked.", "On 16 measured polarisabilities (of hydrides, halides, three metallocenes and OsO4), ωB97M-V is off by a mean of 0.31 Å³ (3.6%), which passes the limit of 6% that was set beforehand, as do its trends. It had no case like this one, so this counts as unchecked."], "vertical_ionisation_energy_eV": {"ωB97M-V": 9.02, "PBE0-D3(BJ)": 9.02, "r²SCAN-D4": 8.99, "B2GP-PLYP-D3(BJ)": 9.24, "CCSD(T)": 9.18}, "Hartree–Fock_orbitals_[binding_eV,kinetic_eV,electrons]": [[10.3, 51.5, 4], [10.3, 61.6, 2, "moved to the ionisation energy"], [14.9, 78.4, 4], [15.2, 81.1, 2], [28.0, 74.7, 2], [34.4, 47.0, 2], [35.1, 36.3, 2], [36.9, 43.7, 2], [40.1, 93.4, 2], [60.1, 24.1, 2], [556.0, 794.6, 2], [712.4, 1013.4, 2]], "BEB_cross_section_Å²": {"10 eV": 0.105, "12 eV": 0.646, "15 eV": 1.49, "20 eV": 2.98, "30 eV": 4.88, "50 eV": 6.68, "70 eV": 7.3, "100 eV": 7.39, "200 eV": 6.27, "500 eV": 3.9, "1000 eV": 2.42}, "its_peak": {"eV": 88, "Å²": 7.43}, "BEB_rate_coefficient_for_Maxwellian_electrons_m³_per_s": {"kT = 2 eV": {"value": 2.9e-16, "with_the_methods'_highest_and_lowest_ionisation_energies": [2.7e-16, 3e-16]}, "kT = 3 eV": {"value": 2e-15, "with_the_methods'_highest_and_lowest_ionisation_energies": [1.9e-15, 2.1e-15]}, "kT = 5 eV": {"value": 1.1e-14, "with_the_methods'_highest_and_lowest_ionisation_energies": [1.1e-14, 1.1e-14]}, "kT = 10 eV": {"value": 5.3e-14, "with_the_methods'_highest_and_lowest_ionisation_energies": [5.2e-14, 5.3e-14]}}, "on_G₀W₀'s_levels": {"G₀W₀_levels_[binding_eV,kinetic_eV,electrons,make-up]": [[9.1, 63.5, 2, "79% O 2p"], [9.4, 53.2, 4, "79% O 2p"], [13.0, 79.3, 6, "91% F 2p"], [24.1, 79.2, 2, "73% O 2s"], [31.3, 71.0, 2, "56% Y 4p, 38% F 2s"], [32.4, 36.1, 2, "99% Y 4p"], [32.7, 42.0, 2, "81% Y 4p"], [34.5, 69.5, 2, "50% F 2s, 43% Y 4p"], [53.1, 24.2, 2, "98% Y 4s", "DFT's"], [519.9, 793.9, 2, "100% O 1s", "DFT's"], [670.9, 1012.9, 2, "100% F 1s", "DFT's"]], "BEB_cross_section_Å²": {"10 eV": 0.215, "12 eV": 0.88, "15 eV": 2.02, "20 eV": 3.71, "30 eV": 5.79, "50 eV": 7.79, "70 eV": 8.44, "100 eV": 8.47, "200 eV": 7.11, "500 eV": 4.39, "1000 eV": 2.71}, "its_peak": {"eV": 85, "Å²": 8.53}, "BEB_rate_coefficient_for_Maxwellian_electrons_m³_per_s": {"kT = 2 eV": 4e-16, "kT = 3 eV": 2.7e-15, "kT = 5 eV": 1.4e-14, "kT = 10 eV": 6.4e-14}, "agreement": "Its first level, at 9.06 eV, is within 1% of ωB97M-V's vertical ionisation energy. Its peak is 15% above that on Hartree–Fock's levels, and its rate at kT = 3 eV is 32% above theirs."}, "in_ωB97M-V": {"dipole_moment_D": 7.79, "mean_polarisability_Å³": 5.25}, "atoms_in_ωB97X-D3(BJ)_Å": "Y 0.000 0.000 0.000; O -0.263 -1.781 0.184; F 1.626 0.821 0.930", "run_times": ["ωB97X-D3(BJ) relaxations of a neutral species, with its vibrations, and its single points in four functionals and with spin–orbit coupling, and its ions at that structure, its Hartree–Fock orbitals and its dipole in small fields, in PySCF (3 atoms): 182 s on 4 vCPUs (AMD EPYC).", "ωB97X-D3(BJ) single points of a neutral and its cation, with the neutral's Hartree–Fock orbitals and G0W0 levels, in PySCF (3 atoms): 18 s on 4 vCPUs (AMD EPYC)."]}